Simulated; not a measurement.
{"series": "Core levels of the products of the adsorption of chlorinating gases on amorphous SiO₂ with 4.1 Si–CH₃ per nm²", "what_changes": "the gas", "about": "These values are gathered from the members' own records, and the series may have further members that aren't given here. A pair of members is compared in the methods that have both. The methods disagree on it if two put it in opposite orders, each by more than any stated margin, and it's otherwise too close to tell if one is within that margin. Signs are counted likewise. A percentage is null where the mean size is within the margin. Agreement between methods doesn't show that they're right.", "quantities": [{"quantity": "Cl 2p3/2 binding energy from the clean face's vacuum level, in eV", "methods_and_checks": ["Plane-wave PAW DFT in VASP 6.6.1, as the difference of total energies with and without a core hole, corrected on a surface for the hole's periodic images. Each functional takes the same structure, which r²SCAN+rVV10 in our DFT code relaxed, mostly from a learned potential's proposal. Each element's binding energies are tied to one measured line, so the functionals' agreement on their size shows little, and it's their changes between members that test them. The runs have a frozen core, and on our test molecules r²SCAN's 2p shifts of Al, Si, P and S were on average 6 to 7% larger than all-electron PySCF's, by up to 0.6 eV, and some metals' were off by as large a share or more. A small shift whose initial- and final-state parts nearly cancel can be off by a larger one. A member with unlike atoms of an element gives the sort that its note names. Unless the quantity names an element, that atom can be of another element from one member to the next, as the one that binds comes first. Outside metals each face has its own zero, its vacuum level, so a change of binding energy between faces includes that of their potentials, and spectra wouldn't show it as it stands. Members can differ in their site and coverage, and their own records have the known errors."], "members": [{"member": "Cl2", "note": "2p3/2 of Cl, bonded to Si of the surface; its sort is unchecked against measurements", "r²SCAN": 205.42, "HSE06": 205.42, "PBEsol": 205.38}, {"member": "BCl3", "note": "2p3/2 of Cl, bonded to Si of the surface; its sort is unchecked against measurements", "r²SCAN": 204.89, "HSE06": 204.87, "PBEsol": 204.84}], "agreement": {"margin": 0.1, "all methods": {"on_each_member's_sign": {"agree": 2, "disagree": 0}, "on_each_pair's_order": {"agree": 1, "disagree": 0}}, "HSE06 against r²SCAN": {"on_each_member's_sign": {"agree": 2, "disagree": 0}, "on_each_pair's_order": {"agree": 1, "disagree": 0}, "mean_difference": -0.01, "mean_absolute_difference_as_percent_of_the_mean_size": 0.0, "mean_absolute_difference_in_changes_between_members_as_percent_of_their_mean_size": 3.8}, "PBEsol against r²SCAN": {"on_each_member's_sign": {"agree": 2, "disagree": 0}, "on_each_pair's_order": {"agree": 1, "disagree": 0}, "mean_difference": -0.045, "mean_absolute_difference_as_percent_of_the_mean_size": 0.0, "mean_absolute_difference_in_changes_between_members_as_percent_of_their_mean_size": 1.9}}}, {"quantity": "shift of the named atom's line from the free molecule's, in eV", "methods_and_checks": ["Plane-wave PAW DFT in VASP 6.6.1, as the difference of total energies with and without a core hole, corrected on a surface for the hole's periodic images. Each functional takes the same structure, which r²SCAN+rVV10 in our DFT code relaxed, mostly from a learned potential's proposal. Each element's binding energies are tied to one measured line, so the functionals' agreement on their size shows little, and it's their changes between members that test them. The runs have a frozen core, and on our test molecules r²SCAN's 2p shifts of Al, Si, P and S were on average 6 to 7% larger than all-electron PySCF's, by up to 0.6 eV, and some metals' were off by as large a share or more. A small shift whose initial- and final-state parts nearly cancel can be off by a larger one. A member with unlike atoms of an element gives the sort that its note names. Unless the quantity names an element, that atom can be of another element from one member to the next, as the one that binds comes first. Outside metals each face has its own zero, its vacuum level, so a change of binding energy between faces includes that of their potentials, and spectra wouldn't show it as it stands. Members can differ in their site and coverage, and their own records have the known errors."], "members": [{"member": "Cl2", "note": "2p3/2 of Cl, bonded to Si of the surface; counted from free Cl2's Cl bonded to Cl; its sort is unchecked against measurements", "r²SCAN": -2.5, "HSE06": -2.48, "PBEsol": -2.53}, {"member": "BCl3", "note": "1s of B in BCl2, bonded to 2 Cl, and to C of the surface; counted from free BCl3's B bonded to 3 Cl; its sort is unchecked against measurements", "r²SCAN": -2.3, "HSE06": -2.31, "PBEsol": -2.26}], "agreement": {"margin": 0.1, "all methods": {"on_each_member's_sign": {"agree": 2, "disagree": 0}, "on_each_pair's_order": {"agree": 1, "disagree": 0}}, "HSE06 against r²SCAN": {"on_each_member's_sign": {"agree": 2, "disagree": 0}, "on_each_pair's_order": {"agree": 1, "disagree": 0}, "mean_difference": 0.005, "mean_absolute_difference_as_percent_of_the_mean_size": 0.6, "mean_absolute_difference_in_changes_between_members_as_percent_of_their_mean_size": 15.0}, "PBEsol against r²SCAN": {"on_each_member's_sign": {"agree": 2, "disagree": 0}, "on_each_pair's_order": {"agree": 1, "disagree": 0}, "mean_difference": 0.005, "mean_absolute_difference_as_percent_of_the_mean_size": 1.5, "mean_absolute_difference_in_changes_between_members_as_percent_of_their_mean_size": 35.0}}}, {"quantity": "shift from the substrate's own line, of a surface atom that the species has changed, in eV", "methods_and_checks": ["Plane-wave PAW DFT in VASP 6.6.1, as the difference of total energies with and without a core hole, corrected on a surface for the hole's periodic images. Each functional takes the same structure, which r²SCAN+rVV10 in our DFT code relaxed, mostly from a learned potential's proposal. Each element's binding energies are tied to one measured line, so the functionals' agreement on their size shows little, and it's their changes between members that test them. The runs have a frozen core, and on our test molecules r²SCAN's 2p shifts of Al, Si, P and S were on average 6 to 7% larger than all-electron PySCF's, by up to 0.6 eV, and some metals' were off by as large a share or more. A small shift whose initial- and final-state parts nearly cancel can be off by a larger one. A member with unlike atoms of an element gives the sort that its note names. Unless the quantity names an element, that atom can be of another element from one member to the next, as the one that binds comes first. Outside metals each face has its own zero, its vacuum level, so a change of binding energy between faces includes that of their potentials, and spectra wouldn't show it as it stands. Members can differ in their site and coverage, and their own records have the known errors."], "members": [{"member": "Cl2", "note": "2p3/2 of surface Si bonded to 3 O, and to Cl of the species; its sort is unchecked against measurements", "r²SCAN": 0.26, "HSE06": 0.28, "PBEsol": 0.27}, {"member": "BCl3", "note": "2p3/2 of surface Si bonded to 2 O and C, and to Cl of the species; its sort is unchecked against measurements", "r²SCAN": -0.57, "HSE06": -0.56, "PBEsol": -0.51}], "agreement": {"margin": 0.1, "all methods": {"on_each_member's_sign": {"agree": 2, "disagree": 0}, "on_each_pair's_order": {"agree": 1, "disagree": 0}}, "HSE06 against r²SCAN": {"on_each_member's_sign": {"agree": 2, "disagree": 0}, "on_each_pair's_order": {"agree": 1, "disagree": 0}, "mean_difference": 0.015, "mean_absolute_difference_as_percent_of_the_mean_size": 3.6, "mean_absolute_difference_in_changes_between_members_as_percent_of_their_mean_size": 1.2}, "PBEsol against r²SCAN": {"on_each_member's_sign": {"agree": 2, "disagree": 0}, "on_each_pair's_order": {"agree": 1, "disagree": 0}, "mean_difference": 0.035, "mean_absolute_difference_as_percent_of_the_mean_size": 8.4, "mean_absolute_difference_in_changes_between_members_as_percent_of_their_mean_size": 6.0}}}]}